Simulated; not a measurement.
{"formula": "MnAl3", "space_group": "I4/mmm", "property": "magnetic moments under pressure", "method": {"name": "r²SCAN, from cells of slightly less and more volume with the shape and atoms relaxed, at 0 K", "program": "dft", "known_error": "In our tests of r²SCAN on three strongly magnetic metals, the net moment's fall with pressure was within 12% of the measured one in two of them, but three times too small in YFe₂, and in 29 crystals whose d ln m/d ln V was 1 or more, another meta-GGA found no magnetic order in half, and typically differed by a factor of two in the rest."}, "notes": ["The remaining notes are on the crystal's structure and ground state.", "r²SCAN can give a metal moments that are too large, or that the real one lacks, and can choose the wrong order."], "caution": "The crystal's structure or ground state is in some doubt; see the notes after the results.", "structure": {"cell": {"a": 3.828, "c": 16.006}, "sites": [["Mn", "4e", 0, 0, 0.1255], ["Al", "4c", 0, 0.5, 0], ["Al", "4d", 0, 0.5, 0.25], ["Al", "4e", 0, 0, 0.3759]], "relaxed_in": "r²SCAN", "starting_structure": "a calculated one from the Alexandria database"}, "values": {"log_moment_slope_with_log_volume": 1.19, "hydrostatic_bulk_modulus_GPa": 91.8}, "ground_state": {"method": "r²SCAN", "program": "dft", "energy_above_hull_meV_per_atom": 28, "magnetic_order": "antiferromagnetic"}, "notes_on_the_results": {"notes": ["With 2% less and more volume (steps of 0.02 in ln V), and the shape and atoms relaxed, in the same magnetic order, the pressure changes by +1.92 and −1.75 GPa, which is a bulk modulus of 91.8 GPa. Each 1% of volume changes a by 0.33% and c by 0.33%.", "The integral of the spin density's size, which is 0.94 μB per atom, changes by −2.43% when squeezed and by +2.34% when stretched, so d ln m/d ln V is 1.19.", "The remaining notes are on the crystal's structure and ground state.", "Another structure of this formula, one built by analogy with a form of CrAl₃, in space group I4/mmm too but with its atoms arranged differently, lies 23 meV per atom below the crystal.", "In its magnetic order, a distortion strains the crystal by up to 0.2%, which is averaged out in the structure that is given."]}, "run_times": {"this_property": ["r²SCAN relaxation in a fixed cell, 8 runs (16 atoms, 378 k-points, spin-polarised): from 22 s (2 steps) to 1.7 min (3 steps) on 16 vCPUs (Intel Xeon), summing to 8.2 min."]}}